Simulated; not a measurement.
{"conductor": "Mo (bcc)", "boundary": "Σ43 (761)[-111] symmetric tilt boundary", "disorientation_deg": 15.2, "series": ["The resistance of grain boundaries in Mo (bcc): symmetric tilt about [-111]", "The resistance of the Σ43 (761)[-111] symmetric tilt boundary in cubic conductors"], "method": "Landauer transmission at zero bias between two semi-infinite perfect crystals, from plane-wave PAW DFT in our DFT code, in r²SCAN, PBEsol and LAK (the meta-GGA of Lebeda, Aschebrock and Kümmel), all on one structure. The junction's potential comes from a slab of 168 atoms, with about 15 Å or more of each crystal, k-points that span 38 Å or more, a Gaussian smearing of 0.1 eV and no search for lower electronic states. The program then solved that slab again with Fermi–Dirac occupations at 300 K, on k-points that it chose for an error of 1% in the resistance (122 inequivalent ones in r²SCAN, where the table of runs counts the first run's). Each crystal's potential comes from a bulk run of its own. The plane waves fade out smoothly around 450 eV in r²SCAN, 300 eV in PBEsol and 570 eV in LAK. The conductance per area, G, is averaged over the electrons' energies at 300 K, with the atoms at rest, and is summed over 697 inequivalent k-points in r²SCAN, which the program refined. With G₁ and G₂ the perfect crystals' ballistic conductances, the specific resistance is 1/G − (1/G₁ + 1/G₂)/2, a formula that takes the arriving electrons' directions to be randomised. 1 fΩ m² is 10⁻¹⁵ Ω m².", "structure_found_by": "The clean boundary is flat, ordered and at 0 K. 5,407 trials on interatomic potentials, ranked by the learned potential PET-MAD, proposed its forms. r²SCAN relaxed the best in a periodic bicrystal, whose boundaries are about 15 Å apart, and this is the lowest that ended soundly, or the simplest that ties with it. It was then set between two perfect crystals at r²SCAN's lattice, which were held at the offset of that bicrystal's grains, and r²SCAN relaxed the 27 Å between them again, in a slab with about 7 Å or more of each.", "tests": "On 15 ordered grain boundaries in 11 conductors, 25 Å of each crystal in the slab changed the resistance by at most 0.5%. Relaxing a region about 10 Å thicker around each of those boundaries changed its resistance by at most 2%. As a second code, SIESTA with TBtrans repeated 200 of our smaller ordered boundaries in PBEsol, on the same structures and by the same formula. Of those, 95 had a guest, and 183 were drawn at random. It gave no result on 2 more. Our DFT code's whole resistance differed from SIESTA's by a median 1.3%, and by at most 20%.", "lab_check": "This method missed its lab check. As a share of what measured polycrystals show for each boundary crossed, which is itself uncertain by up to twofold, the median resistance of clean coincidence boundaries was about 90% in Al, 20% in Cu and 20% in Ni. Against less certain measurements it was about 50% in Au and 80% in Mo. Aluminium's coherent twin resisted 9 times as much as in its one measurement, in each of two programs. Earlier studies by this method missed too, as real boundaries in bulk metals resisted more than the calculated ones.", "doubts": ["Some of these results are doubtful; see the notes after them."], "results": {"r²SCAN": {"specific_resistance_fOhm_m2": 0.622, "conductance_per_fOhm_m2": 0.6768, "perfect_crystal's_ballistic_conductance_per_fOhm_m2": 1.17, "percent_of_channels_reflected": 42.1, "program's_estimate_of_the_k_sum's_error_in_the_conductance_percent": 0.7}, "PBEsol": {"specific_resistance_fOhm_m2": 0.596, "conductance_per_fOhm_m2": 0.7034, "perfect_crystal's_ballistic_conductance_per_fOhm_m2": 1.21, "percent_of_channels_reflected": 42.0, "program's_estimate_of_the_k_sum's_error_in_the_conductance_percent": 0.8}, "LAK": {"specific_resistance_fOhm_m2": 0.653, "conductance_per_fOhm_m2": 0.649, "perfect_crystal's_ballistic_conductance_per_fOhm_m2": 1.13, "percent_of_channels_reflected": 42.4, "program's_estimate_of_the_k_sum's_error_in_the_conductance_percent": 0.8}}, "range_across_methods_as_percent_of_their_mean": 9.1, "resistivity_that_one_such_boundary_across_a_line_every_10_nm_would_add_uOhm_cm": {"r²SCAN": 6.22, "PBEsol": 5.96, "LAK": 6.53}, "copper_calculated_likewise": {"boundary": "Σ5 (210)[001] symmetric tilt boundary", "specific_resistance_fOhm_m2": {"r²SCAN": 0.142, "PBEsol": 0.14, "LAK": 0.146}, "this_boundary's_over_that": {"r²SCAN": 4.4, "PBEsol": 4.3, "LAK": 4.5}}, "the_boundary": {"about": "In r²SCAN, for the clean boundary in the periodic bicrystal. A bond joins atoms within 3.8 Å. An atom is disturbed if its neighbours lie, as a root mean square, over a tenth of the shortest bond from their places in either grain.", "lattice_constants_A": [3.151, 3.151, 3.151], "energy_J_m2": 1.662, "excess_volume_A3_per_A2": 0.15, "repeat's_area_A2": 46.0, "the_boundary's_plane_is": "a glide plane", "disturbed_atoms_per_nm2": 26.1, "net_bonds_missing_per_nm2": 0.0, "shortest_distances_A": {"bicrystal": {"Mo–Mo": 2.44}, "bulk": {"Mo–Mo": 2.73}}}, "its_electrons": {"method": "r²SCAN", "percent_reflected_at_0.15_eV_below_the_Fermi_level_at_it_and_0.15_eV_above": [41, 42, 43], "least_and_most_Bader_charge_e": {"between_the_crystals": {"Mo": [-0.09, 0.06]}, "in_the_lower_crystal": {"Mo": 0.01}}}, "structure": {"repeat_in_the_plane_A": [[2.7287, 0.0, 0.0], [0.9096, 16.8697, 0.0]], "lower_crystal": {"fills_the_heights_below_A": 1.093, "vectors_A": [[2.7287, 0.0, 0.0], [0.9096, 16.8697, 0.0], [-0.9096, 2.5501, 0.3398]], "atoms_A": [["Mo", 0.682, 12.652, 7.379]]}, "atoms_between_A": [["Mo", 2.5, 0.49, 1.265], ["Mo", 1.594, 3.032, 1.604], ["Mo", 0.685, 5.578, 1.94], ["Mo", 2.499, 8.129, 2.279], ["Mo", 1.584, 10.687, 2.614], ["Mo", 3.399, 13.242, 2.96], ["Mo", 2.488, 15.789, 3.307], ["Mo", 0.678, 1.459, 3.654], ["Mo", 2.51, 4.002, 3.984], ["Mo", 1.604, 6.554, 4.308], ["Mo", 0.68, 9.119, 4.641], ["Mo", 2.49, 11.682, 4.989], ["Mo", 1.577, 14.238, 5.347], ["Mo", 3.402, 16.774, 5.708], ["Mo", 1.598, 2.433, 6.046], ["Mo", 0.702, 4.971, 6.351], ["Mo", 2.513, 7.537, 6.656], ["Mo", 1.587, 10.11, 7.002], ["Mo", 0.662, 12.67, 7.367], ["Mo", 2.477, 15.219, 7.754], ["Mo", 0.673, 0.88, 8.121], ["Mo", 2.523, 3.395, 8.434], ["Mo", 1.622, 5.945, 8.69], ["Mo", 0.695, 8.529, 8.997], ["Mo", 2.48, 11.097, 9.374], ["Mo", 1.559, 13.625, 9.748], ["Mo", 3.375, 16.213, 10.179], ["Mo", 1.606, 1.861, 10.566], ["Mo", 0.748, 4.391, 10.795], ["Mo", 2.562, 6.959, 10.98], ["Mo", 1.602, 9.551, 11.346], ["Mo", 3.348, 11.987, 11.825], ["Mo", 2.399, 14.524, 12.067], ["Mo", 0.661, 0.375, 12.663], ["Mo", 2.62, 2.935, 13.019], ["Mo", 1.726, 5.502, 13.064], ["Mo", 0.794, 8.056, 13.215], ["Mo", 2.372, 10.344, 14.07], ["Mo", 1.407, 12.824, 14.199], ["Mo", 3.166, 15.361, 14.293], ["Mo", 2.711, 6.926, 15.222], ["Mo", 0.952, 4.389, 15.316], ["Mo", 1.917, 1.909, 15.445], ["Mo", 1.249, 16.491, 16.299], ["Mo", 2.181, 13.937, 16.45], ["Mo", 3.075, 11.37, 16.496], ["Mo", 1.116, 8.81, 16.852], ["Mo", 1.944, 6.089, 17.447], ["Mo", 2.893, 3.553, 17.689], ["Mo", 1.148, 1.116, 18.168], ["Mo", 3.016, 15.393, 18.535], ["Mo", 1.203, 12.826, 18.719], ["Mo", 2.06, 10.296, 18.948], ["Mo", 2.92, 7.778, 19.335], ["Mo", 1.104, 5.19, 19.767], ["Mo", 2.025, 2.662, 20.14], ["Mo", 0.24, 0.094, 20.517], ["Mo", 2.077, 14.38, 20.824], ["Mo", 2.978, 11.83, 21.081], ["Mo", 1.128, 9.314, 21.394], ["Mo", 2.022, 6.785, 21.761], ["Mo", 0.207, 4.235, 22.147], ["Mo", 1.132, 1.676, 22.512], ["Mo", 2.968, 15.972, 22.858], ["Mo", 1.157, 13.406, 23.164], ["Mo", 2.052, 10.868, 23.468], ["Mo", 2.947, 8.339, 23.807], ["Mo", 1.122, 5.803, 24.167], ["Mo", 2.035, 3.247, 24.525], ["Mo", 0.226, 0.684, 24.874], ["Mo", 2.059, 14.989, 25.206], ["Mo", 2.965, 12.437, 25.531], ["Mo", 1.133, 9.894, 25.861], ["Mo", 2.033, 7.354, 26.207], ["Mo", 2.945, 4.807, 26.554], ["Mo", 1.129, 2.252, 26.9], ["Mo", 2.953, 16.564, 27.235], ["Mo", 1.14, 14.012, 27.574], ["Mo", 2.049, 11.467, 27.91], ["Mo", 2.955, 8.925, 28.249]], "upper_crystal": {"fills_the_heights_above_A": 28.421, "vectors_A": [[-2.7287, 0.0, 0.0], [-0.9096, -16.8697, 0.0], [0.9096, -2.5501, 0.3398]], "atoms_A": [["Mo", 0.227, 4.217, 22.136]]}}, "notes_on_the_results": {"doubts": ["In LAK: the program didn't reach its target for the k-points."]}, "run_times": ["r²SCAN relaxation between two leads, in our DFT code (122 atoms): 35 s on one H200.", "r²SCAN transmission in our DFT code (168 atoms): 540 s on one H200.", "PBEsol transmission in our DFT code (168 atoms): 362 s on one H200.", "LAK transmission in our DFT code (168 atoms): 427 s on one H200."]}